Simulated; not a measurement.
{"material": "RhSn on α-Ga₂O₃(11-20)", "family": "contacts to zinc oxide and gallium oxide", "design": {"semiconductor": "alpha-Ga2O3", "face": "(11-20)", "contact": "RhSn"}, "name": "RhSn on α-Ga₂O₃(11-20)", "semiconductor": "alpha-Ga2O3", "semiconductor_face": "(11-20)", "contact": "RhSn", "contact_structure": "relaxed from COD 1538742", "contact_space_group": "P2_13", "spin": "none, so any magnetic order is left out", "terminating_element": null, "segregated_element": null, "method": "Periodic cells of alternating semiconductor and contact, each with two interfaces and its own orientation of the contact, which takes the strain. The learned potential PET-MAD chose each cell's endings and arrangement. Our DFT code then relaxed all but the semiconductor's middle in r²SCAN (PAW, 480 eV). A barrier joins r²SCAN's Fermi level to the bulk's HSE06 band edges through the electrostatic potential in that middle, with spin–orbit coupling in the valence edge. It and the interface energy are means of the cell's two interfaces. The interface energy is against the bulk semiconductor and the strained contact, whose strain energy is the learned potential's, at the chemical potentials given, which are in the middle of any range that is left free, and against the pure element for any added atoms. That with no reservoir has each cell at the potentials that favour it least, of those that the two crystals allow. A relaxation has settled once its forces are under 0.12 eV/Å and the next step promises under 0.03 eV, or once they are under 0.35 eV/Å and two steps have gained under 0.03 eV.", "check_against_measurements": {"summary": "This method failed its comparison with measurements on such contacts. Against published electron barriers of 28 contacts on ZnO and β-Ga₂O₃, it was 0.57 eV off (root mean square), and 0.28 eV too low on average. The difference between two contacts was 0.75 eV off, which is worse than the 0.25 eV of predicting none, as it makes barriers vary with the metal far more than measured ones do. Compounds and interface energies are unchecked. That comparison came before the search was made to favour stoichiometric faces, and a rerun of most of its cases was still worse than predicting none. The calculated gaps of ZnO and β-Ga₂O₃ are only 2.50 and 4.19 eV, against a measured 3.35 (as quoted in Allen's thesis, University of Canterbury, 2008) and 4.88 (as quoted by Mock et al., Physical Review B 96, 245205, 2017), so hole barriers are probably too low. So these values are this method's, and aren't known to be a real contact's.", "properties": {}}, "notes": ["with one cell, the barrier is that of the arrangement found, and another search could give a different one", "every interface is clean and at 0 K; the search lets the outer 3 to 4 Å of each crystal mix, which for a reactive metal can take up most or all of the contact, as that may be only 11 Å thick", "the search is short and can miss the lowest arrangement, and the barriers have no image lowering or band bending", "the k-mesh is shifted to leave out the zone's centre, so states at a band's very edge aren't sampled; a negative barrier means that the Fermi level lies in the band, and its size is rough", "VASP supplied the band edges' small steps from the k-mesh to the true extrema, and the spin–orbit shift", "in choosing the cells, any more or less O than a stoichiometric face has was priced at whichever end of the semiconductor's range of chemical potentials favours it least"], "electron_barrier_eV": 0.7, "hole_barrier_eV": 3.93, "hse06_band_gap_eV": 4.62, "interface_energy_J_per_m2": 1.31, "interface_energy_with_no_reservoir_J_per_m2": 1.52, "values_are": "means over the cells", "cells_without_a_result": 0, "barrier_standard_error_eV": 0.34, "barrier_standard_error_is": "from the difference between a cell's two interfaces", "chemical_potentials_against_the_elements_eV": {"Ga": -2.59, "O": -1.72, "Rh": -0.52, "Sn": -0.52}, "cells": [{"contact_face": "(110)", "contact_strains_percent": [6.5, -3.3], "area_angstrom2": 38.7, "formula": "Ga36O54Rh14Sn16", "electron_barrier_eV": 0.7, "hole_barrier_eV": 3.93, "interface_energy_J_per_m2": 1.31, "rough_electron_barriers_at_the_semiconductors_upper_and_lower_faces_from_the_field_in_its_middle_eV": [0.35, 1.04], "k_mesh": [6, 4, 1], "largest_force_eV_per_angstrom": 0.042, "relaxation_settled": true, "thickest_mixed_layer_angstrom": 0.2, "contact_atoms": 30, "contact_atoms_over_3.6_angstrom_from_the_semiconductors": 18, "structure_from_the_learned_potential": {"lattice_angstrom": [[5.325, 0.0, 0.0], [0.659, 7.264, 0.0], [-1.638, 3.376, 36.883]], "species": ["Sn", "Rh", "Sn", "Rh", "Rh", "Sn", "Sn", "Ga", "Ga", "O", "O", "O", "O", "O", "O", "Ga", "Ga", "Ga", "Ga", "O", "O", "O", "O", "O", "O", "Ga", "Ga", "Ga", "Ga", "O", "O", "O", "O", "O", "O", "Ga", "Ga", "Ga", "Ga", "O", "O", "O", "O", "O", "O", "Ga", "Ga", "Ga", "Ga", "O", "O", "O", "O", "O", "O", "Ga", "Ga", "Ga", "Ga", "O", "O", "O", "O", "O", "O", "Ga", "Ga", "Ga", "Ga", "O", "O", "O", "O", "O", "O", "Ga", "Ga", "Ga", "Ga", "O", "O", "O", "O", "O", "O", "Ga", "Ga", "Ga", "Ga", "O", "O", "O", "O", "O", "O", "Ga", "Sn", "Ga", "Sn", "Rh", "Rh", "Rh", "Sn", "Sn", "Sn", "Sn", "Rh", "Rh", "Rh", "Rh", "Sn", "Sn", "Sn", "Sn", "Rh", "Rh", "Rh", "Rh", "Sn", "Sn"], "cartesian_positions_angstrom": [[5.615, 4.661, -14.503], [3.007, 5.454, -13.932], [0.83, 0.397, -13.878], [3.496, 0.889, -13.19], [1.533, 2.97, -12.962], [4.579, 2.74, -11.804], [4.385, 6.237, -11.554], [2.01, 4.564, -11.22], [1.796, 1.172, -11.135], [2.379, 6.519, -10.594], [3.937, 4.345, -10.584], [0.171, 1.744, -10.21], [2.782, 1.804, -9.662], [5.096, 6.531, -9.553], [1.23, 4.336, -9.493], [4.277, 1.066, -8.756], [1.685, 6.222, -8.742], [4.641, 4.697, -8.73], [1.343, 2.568, -8.666], [4.777, 2.932, -7.998], [0.852, 0.698, -7.965], [3.16, 5.452, -7.808], [5.822, 5.452, -7.249], [3.53, 0.712, -7.017], [2.12, 2.929, -6.982], [4.359, 6.222, -6.235], [1.968, 4.69, -6.225], [4.018, 2.58, -6.232], [1.635, 1.039, -6.218], [3.874, 4.355, -5.503], [2.451, 6.536, -5.497], [5.488, 1.815, -5.27], [2.827, 1.811, -4.734], [1.201, 4.344, -4.508], [5.118, 6.554, -4.513], [1.357, 2.582, -3.738], [4.298, 1.05, -3.738], [4.627, 4.682, -3.738], [1.687, 6.214, -3.738], [0.873, 0.713, -2.982], [4.781, 2.919, -2.982], [3.157, 5.448, -2.76], [5.819, 5.448, -2.225], [3.536, 0.713, -2.003], [2.119, 2.919, -2.003], [4.349, 6.214, -1.246], [1.965, 4.682, -1.246], [1.635, 1.05, -1.246], [4.019, 2.582, -1.246], [3.865, 4.345, -0.489], [2.449, 6.551, -0.489], [5.49, 1.816, -0.267], [2.827, 1.816, 0.267], [1.203, 4.345, 0.489], [5.111, 6.551, 0.489], [1.357, 2.582, 1.246], [4.298, 1.05, 1.246], [4.627, 4.682, 1.246], [1.687, 6.214, 1.246], [0.873, 0.713, 2.003], [4.781, 2.919, 2.003], [3.157, 5.448, 2.225], [0.494, 5.448, 2.76], [3.536, 0.713, 2.982], [2.119, 2.919, 2.982], [4.349, 6.214, 3.738], [1.965, 4.682, 3.738], [1.635, 1.05, 3.738], [4.019, 2.582, 3.738], [3.856, 4.34, 4.517], [2.452, 6.553, 4.512], [5.489, 1.82, 4.738], [2.828, 1.815, 5.273], [1.197, 4.364, 5.504], [5.104, 6.538, 5.511], [1.349, 2.593, 6.206], [4.297, 1.05, 6.232], [1.688, 6.208, 6.226], [4.609, 4.675, 6.24], [0.869, 0.702, 6.986], [4.782, 2.92, 7.026], [3.152, 5.44, 7.255], [5.806, 5.438, 7.835], [2.128, 2.932, 7.957], [3.545, 0.702, 7.999], [1.641, 1.09, 8.663], [1.961, 4.66, 8.73], [4.031, 2.544, 8.756], [4.35, 6.213, 8.763], [2.439, 6.558, 9.452], [3.847, 4.347, 9.557], [0.194, 1.816, 9.681], [2.774, 1.863, 10.205], [1.243, 4.378, 10.642], [5.013, 6.579, 10.657], [1.152, 2.436, 11.199], [1.727, 6.354, 11.363], [3.742, 0.95, 11.582], [4.396, 4.527, 11.578], [1.763, 0.773, 13.097], [4.722, 2.531, 13.178], [3.578, 5.361, 13.912], [1.915, 3.246, 14.023], [1.027, 6.204, 14.535], [3.418, 0.73, 15.106], [4.55, 3.747, 15.767], [0.648, 1.518, 15.767], [2.018, 4.387, 16.535], [4.886, 6.158, 16.866], [3.375, 1.808, 17.529], [2.192, 6.867, 17.525], [0.864, 2.585, 18.211], [3.683, 4.378, 18.708], [4.238, 0.112, 19.382], [1.019, 5.135, 19.344], [1.714, 0.747, 20.053], [4.552, 2.54, 20.433], [3.766, 5.448, 21.129], [1.85, 3.215, 21.132], [1.341, 6.269, 21.775]]}, "structure_relaxed_in_r2scan": {"lattice_angstrom": [[5.325, 0.0, 0.0], [0.659, 7.264, 0.0], [-1.683, 3.386, 36.886]], "species": ["Sn", "Rh", "Sn", "Rh", "Rh", "Sn", "Sn", "Ga", "Ga", "O", "O", "O", "O", "O", "O", "Ga", "Ga", "Ga", "Ga", "O", "O", "O", "O", "O", "O", "Ga", "Ga", "Ga", "Ga", "O", "O", "O", "O", "O", "O", "Ga", "Ga", "Ga", "Ga", "O", "O", "O", "O", "O", "O", "Ga", "Ga", "Ga", "Ga", "O", "O", "O", "O", "O", "O", "Ga", "Ga", "Ga", "Ga", "O", "O", "O", "O", "O", "O", "Ga", "Ga", "Ga", "Ga", "O", "O", "O", "O", "O", "O", "Ga", "Ga", "Ga", "Ga", "O", "O", "O", "O", "O", "O", "Ga", "Ga", "Ga", "Ga", "O", "O", "O", "O", "O", "O", "Ga", "Sn", "Ga", "Sn", "Rh", "Rh", "Rh", "Sn", "Sn", "Sn", "Sn", "Rh", "Rh", "Rh", "Rh", "Sn", "Sn", "Sn", "Sn", "Rh", "Rh", "Rh", "Rh", "Sn", "Sn"], "cartesian_positions_angstrom": [[5.626, 4.664, -14.526], [3.007, 5.461, -13.963], [0.884, 0.406, -13.911], [3.565, 0.9, -13.19], [1.53, 2.972, -12.932], [4.589, 2.727, -11.768], [4.359, 6.236, -11.572], [2.022, 4.562, -11.218], [1.826, 1.203, -11.151], [2.378, 6.528, -10.58], [3.927, 4.332, -10.541], [0.183, 1.755, -10.154], [2.78, 1.798, -9.629], [5.098, 6.526, -9.506], [1.231, 4.345, -9.466], [4.276, 1.057, -8.754], [1.68, 6.228, -8.753], [4.638, 4.703, -8.73], [1.335, 2.568, -8.665], [4.776, 2.942, -7.965], [0.85, 0.69, -7.931], [3.153, 5.457, -7.774], [5.818, 5.449, -7.212], [3.533, 0.718, -6.989], [2.114, 2.924, -6.958], [4.357, 6.219, -6.236], [1.965, 4.693, -6.231], [4.018, 2.581, -6.234], [1.636, 1.038, -6.219], [3.866, 4.349, -5.477], [2.455, 6.542, -5.47], [5.487, 1.815, -5.246], [2.826, 1.811, -4.71], [1.202, 4.347, -4.49], [5.114, 6.551, -4.493], [1.357, 2.582, -3.738], [4.298, 1.05, -3.738], [4.627, 4.682, -3.738], [1.687, 6.214, -3.738], [0.873, 0.713, -2.982], [4.781, 2.919, -2.982], [3.157, 5.448, -2.76], [5.819, 5.448, -2.225], [3.536, 0.713, -2.003], [2.119, 2.919, -2.003], [4.349, 6.214, -1.246], [1.965, 4.682, -1.246], [1.635, 1.05, -1.246], [4.019, 2.582, -1.246], [3.865, 4.345, -0.489], [2.449, 6.551, -0.489], [5.49, 1.816, -0.267], [2.827, 1.816, 0.267], [1.203, 4.345, 0.489], [5.111, 6.551, 0.489], [1.357, 2.582, 1.246], [4.298, 1.05, 1.246], [4.627, 4.682, 1.246], [1.687, 6.214, 1.246], [0.873, 0.713, 2.003], [4.781, 2.919, 2.003], [3.157, 5.448, 2.225], [0.494, 5.448, 2.76], [3.536, 0.713, 2.982], [2.119, 2.919, 2.982], [4.349, 6.214, 3.738], [1.965, 4.682, 3.738], [1.635, 1.05, 3.738], [4.019, 2.582, 3.738], [3.861, 4.343, 4.502], [2.453, 6.549, 4.495], [5.492, 1.819, 4.717], [2.832, 1.815, 5.25], [1.197, 4.357, 5.482], [5.112, 6.54, 5.487], [1.356, 2.592, 6.212], [4.304, 1.045, 6.226], [1.698, 6.201, 6.231], [4.614, 4.679, 6.244], [0.884, 0.702, 6.963], [4.789, 2.912, 6.994], [3.161, 5.441, 7.227], [5.822, 5.441, 7.799], [2.143, 2.935, 7.927], [3.557, 0.687, 7.967], [1.662, 1.075, 8.662], [1.975, 4.657, 8.733], [4.042, 2.534, 8.744], [4.379, 6.213, 8.783], [2.47, 6.546, 9.453], [3.867, 4.337, 9.506], [0.214, 1.816, 9.631], [2.788, 1.857, 10.157], [1.254, 4.359, 10.584], [5.053, 6.588, 10.627], [1.13, 2.41, 11.189], [1.774, 6.301, 11.398], [3.724, 0.943, 11.573], [4.41, 4.495, 11.534], [1.727, 0.816, 13.058], [4.715, 2.537, 13.132], [3.452, 5.362, 13.759], [1.854, 3.27, 14.034], [1.0, 6.268, 14.575], [3.345, 0.744, 15.094], [4.487, 3.798, 15.728], [0.578, 1.551, 15.71], [2.002, 4.419, 16.527], [4.815, 6.19, 16.854], [3.318, 1.835, 17.499], [2.138, 6.9, 17.523], [0.834, 2.63, 18.177], [3.638, 4.422, 18.721], [4.188, 0.156, 19.37], [0.955, 5.177, 19.33], [1.656, 0.782, 20.036], [4.568, 2.58, 20.381], [3.703, 5.477, 21.155], [1.829, 3.254, 21.128], [1.261, 6.306, 21.77]]}}], "notes_on_the_results": {"notes": ["the search could add or remove atoms at the chemical potentials given, as if from a reservoir, and the interface energy includes what that gained; had the two crystals been their only source, with pure elements left over, the same cells would give 1.52 J/m², or less if those elements reacted in turn"]}, "run_times": ["structure search with the learned potential PET-MAD (120 atoms): 1,229 s on 16 vCPUs (AMD EPYC).", "r²SCAN relaxation in our DFT code (120 atoms): 270 s on 16 vCPUs (Intel Xeon).", "r²SCAN single point in our DFT code (120 atoms): 956 s on 16 vCPUs (Intel Xeon)."]}